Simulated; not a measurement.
{"property": "core-level binding energies and their shifts (XPS)", "surface": "α-cristobalite SiO₂(101) with 4.9 single silanols per nm²", "species": "What this step leaves on the surface.", "step": "Next cycle's ligand exchange, on α-cristobalite SiO₂(101) with 4.9 single silanols per nm²: first HfCl₄ binds at O–H and loses Cl as HCl; then H₂O replaces the grafted group's Cl with OH, releasing HCl (three times); and in this step TiCl₄ binds at the grafted group's O–H and loses Cl as HCl", "equation": "Hf–O–H* + TiCl₄ → Hf–O–TiCl₃* + HCl", "notation": "A star marks what is bound to the surface. The atoms before a grafted atom count the surface's hydrogens that its ligands have taken, and it may be bonded to more.", "molecules": ["HfCl₄, hafnium tetrachloride", "H₂O, water", "TiCl₄, titanium tetrachloride", "HCl, hydrogen chloride"], "series": ["Core levels after a step on α-cristobalite SiO₂(101) with 4.9 single silanols per nm²: first HfCl₄ binds at O–H and loses Cl as HCl; then H₂O replaces the grafted group's Cl with OH, releasing HCl (three times); and in this step MCl₄ binds at the grafted group's O–H and loses Cl as HCl, changing the central atom M", "Core levels after a step on α-cristobalite SiO₂(101) with 4.9 single silanols per nm²: first HfCl₄ binds at O–H and loses Cl as HCl; then H₂O replaces the grafted group's Cl with OH, releasing HCl (three times); and in this step TiL₄ binds at the grafted group's O–H and loses L as HL, changing the ligand L", "Core levels after a step on α-cristobalite SiO₂(101) with 4.9 single silanols per nm², at a grafted M–OH: TiCl₄ binds at O–H and loses Cl as HCl, changing the hydroxide or amide that is grafted beneath"], "slab": "The slab was cut from the bulk crystal, with two sheets of tetrahedra. Its lowest layers are held at the bulk's places, and their cut bonds are capped with H. Its top was annealed with the learned potential PET-MAD-S 1.6, and r²SCAN+rVV10 then chose among several forms. Here its cell has 67 O, 32 Si, 17 H, Hf, Ti and 3 Cl in all, on 1.63 nm², which makes 0.61 of the added species per nm².", "definition": "A binding energy is the energy that takes one electron out of that atom's core shell, with the other electrons relaxed and the nuclei held, as in the main line of an X-ray photoelectron spectrum (XPS). It counts from the clean face's vacuum level, with the substrate's own lines held where they are on the clean face, as spectra are aligned in practice. A measured spectrum counts from the sample's Fermi level, and so lies several eV lower, so it's the distances between the lines here, the substrate's included, that compare with one. A shift is this line less the other, so that a positive one is a higher binding energy. Its initial-state part is the change in the depth of the shell's Kohn–Sham level without a hole, and its final-state part is the rest, which is negative where the hole is better screened. Satellites, multiplets and vibrations are left out.", "method": "Plane-wave PAW DFT in VASP 6.6.1, in r²SCAN, HSE06 and PBEsol, all on that one structure, with a cutoff of 450 eV, real-space projectors, Gaussian smearing of 0.05 eV, the Γ point, and the Coulomb kernel cut off across the vacuum. The PAW files are O, Si_GW, H, Hf_sv_GW, Ti_sv and Cl_GW. Each energy is the difference of two self-consistent total energies, with and without the hole (ΔSCF). The hole is spherical and has no spin, and the rest of the core is frozen. The runs have no spin. The electron leaves the slab. Our own classical correction turns the thin slab, with a hole in every cell, into a thick solid with one hole. It treats the hole as a charge in a layered dielectric (after Komsa and Pasquarello, Phys. Rev. Lett. 110, 095505, 2013), whose permittivity is the slab's own answer to a field in r²SCAN. With a hole the bands' fillings are held, with few or no empty bands, so VASP's warnings of too few bands and of their order are expected. The energy is minimised until a step gains under 3 meV, or for at most 16 steps (twice, if those still gain over 30), in PBEsol from the ground state's orbitals, and then in each other functional from the last one's. That aims at the state which grows out of the ground state, though where the hole pulls an empty level down, electrons can drift into it. Charges are Bader's, from critic2, and count the hole's own. They're only a rough guide to a shift, since a hole makes its atom's basin swell, and the border between two atoms of one element moves easily. So a species' gain of Bader electrons overstates what the hole draws from the slab, most of all where its atom is bonded to the surface. A bond here is a distance within about 0.4 Å of the sum of two covalent radii.", "scale": "The calculation gives only differences, so each functional is made to match one measured line of each element, which no shift depends on: Hf 4f7/2 at 14.2 eV from the Fermi level in hafnium (as given by the X-Ray Data Booklet), with HSE06 made to match r²SCAN on HfCl4 gas instead; Ti 2p3/2 at 453.8 eV from the Fermi level in titanium (as given by the X-Ray Data Booklet), with HSE06 made to match r²SCAN on TiCl4 gas instead; Cl 2p3/2 at 207.39 eV in HCl gas (as given by Beach, 1985); O 1s at 539.9 eV in H2O gas (as given by Ozaki et al., 2016); Si 2p3/2 at 107.1 eV in SiH4 gas (our estimate from the 107.3 eV that Ozaki et al., 2016 give for Si 2p, which we take for the doublet's centre). ", "known_errors": "Our lab check was on OH, water and small molecules on oxides, half of them on TiO₂. r²SCAN missed 14 measured shifts between two lines of one element in one sample by 0.30 eV on average, or 11% of their mean size (HSE06 by 0.31 eV and PBEsol by 0.29 eV), and by 1.1 at most, and had the right sign in 14 of the 14 of 0.2 eV or more. It missed 4 distances between lines of unlike elements by 0.34 eV on average, or 0.16% (HSE06 by 0.26 eV and PBEsol by 0.53 eV), and by 0.5 at most. That met our own marks. It had no case like this one, with such a species on this sort of substrate, so these values' errors may be larger. A transition metal's own line in a compound is less sure: r²SCAN missed 6 measured shifts of Ti, Cr, Fe and Co between gases by 0.45 eV on average, or 18% (HSE06 by 0.30 eV). The scale of Hf and Ti is set in a metallic crystal, and carries over to other materials less well. On such scales r²SCAN's binding energies of gases were off from measurements by -0.1 to +0.1 eV for Sn, -1.2 to -0.3 eV for Ti, -1.1 to -0.3 eV for Cr, +0.3 to +0.4 eV for Fe and +0.2 to +0.9 eV for Co (at most 0.3%), and no other element was tested. A distance between such a line and another element's has that error too, and shifts between like compounds should be surer. On the molecules by which we chose the PAW files, r²SCAN's shifts differed on average from those of all-electron PySCF, whose whole core relaxes, by 0.04 eV for Hf (2%; 3 molecules; 0.25 eV in the final-state part alone), 0.09 eV for Ti (3%; 3 molecules; 0.10 eV in the final-state part alone), 0.09 eV for Cl (3%; 7 molecules; 0.03 eV in the final-state part alone), 0.03 eV for O (2%; 8 molecules; 0.05 eV in the final-state part alone) and 0.18 eV for Si (7%; 6 molecules; 0.11 eV in the final-state part alone). In tests on a few insulators and semiconductors, a line moved by 0.03 eV on average and 0.16 at most with the holes twice as far apart, at the same coverage (21 holes, in PBEsol); by 0.03 eV on average and 0.10 at most with a thicker slab (9 holes, in PBEsol); by 0.01 eV on average and 0.08 at most with a finer k-mesh (15 holes, in PBEsol); by 0.03 eV on average and 0.13 at most with a cutoff of 600 eV and exact projectors (9 holes, in r²SCAN). Between our thin slabs of one compound, the distance of the substrate's own lines from each other varies by up to about 0.4 eV (0.7 in SrTiO₃). No shift of a surface species from a free molecule was checked against measurements, and such a one also has the error of the face's vacuum level. The lines are for this coverage, and include the field of the species in the other cells. In three PBEsol tests outside metals, a quarter of the coverage moved a line by 0.14 to 0.37 eV, or 14 to 27% of the species' change to the vacuum level. A line also depends on its structure: bonds 0.02 Å shorter moved one molecule's Hf 4f by 0.22 eV.", "doubts_on_the_structure": ["Each line's atom is described by its bonds in the structure that was used."], "substrate": {"about": "Its own lines are of a hole on one atom near the clean slab's middle, which is only 4 Å under its outermost atoms, moved by their initial-state shifts to the mean of that element's atoms there.", "binding_energy_eV": {"Si 2p3/2": {"r²SCAN": 108.64, "HSE06": 108.69, "PBEsol": 108.4}, "O 1s": {"r²SCAN": 537.97, "HSE06": 537.95, "PBEsol": 537.94}}, "electronic_permittivity_in_the_slab's_middle_in_r²SCAN": 2.2, "change_of_the_vacuum_level_from_the_clean_face's_in_r²SCAN_eV": -0.03}, "lines": [{"line": "Hf 4f7/2", "atom": "Hf1", "which_is": "Hf in Cl3H3HfO3Ti, bonded to 3 O, and to 2 O of the surface", "atoms_like_it_with_itself": 1, "bond_lengths_ang": {"O": [1.97, 2.11, 2.12], "surface O": [1.93, 1.97]}, "height_over_the_clean_face's_outermost_heavy_atom_ang": 1.0, "binding_energy_eV": {"r²SCAN": 22.89, "HSE06": 22.92, "PBEsol": 22.49}, "shifts": [{"from": "free HfCl4's Hf bonded to 4 Cl", "eV": {"r²SCAN": -1.38, "HSE06": -1.35, "PBEsol": -1.4}, "initial-state_part_in_r²SCAN_eV": -1.03, "final-state_part_in_r²SCAN_eV": -0.35}], "in_r²SCAN": {"bader_charge_without_and_with_the_hole_e": [2.65, 2.83], "species'_gain_of_bader_electrons_with_the_hole": 0.42, "correction_for_the_hole's_images_already_included_eV": 2.2}}, {"line": "Ti 2p3/2", "atom": "Ti2", "which_is": "Ti in Cl3H3HfO3Ti, bonded to 2 O and 3 Cl", "atoms_like_it_with_itself": 1, "bond_lengths_ang": {"O": [1.95, 2.02], "Cl": [2.18, 2.21, 2.24]}, "height_over_the_clean_face's_outermost_heavy_atom_ang": 2.9, "doubt": "Its energy was slow to settle, probably as electrons drifted into a level that the hole pulls down. So every functional's value may include some or all of that transfer, and a measured line may be split, or lie higher. ", "binding_energy_eV": {"r²SCAN": 464.29, "HSE06": 464.43, "PBEsol": 463.82}, "shifts": [{"from": "free TiCl4's Ti bonded to 4 Cl", "eV": {"r²SCAN": -0.67, "HSE06": -0.53, "PBEsol": -0.73}, "initial-state_part_in_r²SCAN_eV": 0.02, "final-state_part_in_r²SCAN_eV": -0.69}], "in_r²SCAN": {"bader_charge_without_and_with_the_hole_e": [2.12, 1.87], "species'_gain_of_bader_electrons_with_the_hole": 0.15, "correction_for_the_hole's_images_already_included_eV": 2.35}}, {"line": "Cl 2p3/2", "atom": "Cl3", "which_is": "Cl in Cl3H3HfO3Ti, bonded to Ti", "atoms_like_it_with_itself": 3, "bond_lengths_ang": {"Ti": [2.21]}, "height_over_the_clean_face's_outermost_heavy_atom_ang": 3.0, "binding_energy_eV": {"r²SCAN": 204.79, "HSE06": 204.86, "PBEsol": 204.77}, "shifts": [{"from": "free TiCl4's Cl bonded to Ti", "eV": {"r²SCAN": -1.24, "HSE06": -1.21, "PBEsol": -1.26}, "initial-state_part_in_r²SCAN_eV": -0.64, "final-state_part_in_r²SCAN_eV": -0.6}], "in_r²SCAN": {"bader_charge_without_and_with_the_hole_e": [-0.53, 0.1], "species'_gain_of_bader_electrons_with_the_hole": 0.09, "range_of_the_like_atoms'_initial-state_shifts_from_this_one_eV": [-0.17, 0.33], "correction_for_the_hole's_images_already_included_eV": 2.37}}, {"line": "O 1s", "atom": "O4", "which_is": "O in Cl3H3HfO3Ti, bonded to H, Ti and Hf", "atoms_like_it_with_itself": 1, "bond_lengths_ang": {"H": [0.99], "Ti": [1.95], "Hf": [2.12]}, "hydrogen_bonds": ["donated to O, 1.66 Å from the H"], "height_over_the_clean_face's_outermost_heavy_atom_ang": 1.3, "binding_energy_eV": {"r²SCAN": 537.66, "HSE06": 537.71, "PBEsol": 537.61}, "shifts": [{"from": "the substrate's own line", "eV": {"r²SCAN": -0.32, "HSE06": -0.24, "PBEsol": -0.33}, "initial-state_part_in_r²SCAN_eV": 0.34, "final-state_part_in_r²SCAN_eV": -0.66}, {"from": "free H2O's O bonded to 2 H", "eV": {"r²SCAN": -2.24, "HSE06": -2.19, "PBEsol": -2.29}, "initial-state_part_in_r²SCAN_eV": 0.92, "final-state_part_in_r²SCAN_eV": -3.16}], "in_r²SCAN": {"bader_charge_without_and_with_the_hole_e": [-1.28, -0.8], "species'_gain_of_bader_electrons_with_the_hole": 0.15, "correction_for_the_hole's_images_already_included_eV": 2.26}}, {"line": "O 1s", "atom": "O5", "which_is": "O in Cl3H3HfO3Ti, bonded to H, Ti and Hf", "atoms_like_it_with_itself": 1, "bond_lengths_ang": {"H": [0.96], "Ti": [2.02], "Hf": [2.11]}, "height_over_the_clean_face's_outermost_heavy_atom_ang": 2.9, "binding_energy_eV": {"r²SCAN": 538.49, "HSE06": 538.55, "PBEsol": 538.42}, "shifts": [{"from": "the substrate's own line", "eV": {"r²SCAN": 0.51, "HSE06": 0.6, "PBEsol": 0.48}, "initial-state_part_in_r²SCAN_eV": 0.79, "final-state_part_in_r²SCAN_eV": -0.28}, {"from": "free H2O's O bonded to 2 H", "eV": {"r²SCAN": -1.41, "HSE06": -1.35, "PBEsol": -1.48}, "initial-state_part_in_r²SCAN_eV": 1.38, "final-state_part_in_r²SCAN_eV": -2.79}], "in_r²SCAN": {"bader_charge_without_and_with_the_hole_e": [-1.29, null], "species'_gain_of_bader_electrons_with_the_hole": 0.17, "correction_for_the_hole's_images_already_included_eV": 2.34}}, {"line": "O 1s", "atom": "O6", "which_is": "O in Cl3H3HfO3Ti, bonded to H and Hf", "atoms_like_it_with_itself": 1, "bond_lengths_ang": {"H": [0.96], "Hf": [1.97]}, "hydrogen_bonds": ["accepted from O, 1.78 Å from the H"], "height_over_the_clean_face's_outermost_heavy_atom_ang": 1.6, "binding_energy_eV": {"r²SCAN": 537.87, "HSE06": 537.86, "PBEsol": 537.88}, "shifts": [{"from": "the substrate's own line", "eV": {"r²SCAN": -0.11, "HSE06": -0.09, "PBEsol": -0.07}, "initial-state_part_in_r²SCAN_eV": -0.06, "final-state_part_in_r²SCAN_eV": -0.05}, {"from": "free H2O's O bonded to 2 H", "eV": {"r²SCAN": -2.03, "HSE06": -2.04, "PBEsol": -2.02}, "initial-state_part_in_r²SCAN_eV": 0.53, "final-state_part_in_r²SCAN_eV": -2.56}], "in_r²SCAN": {"bader_charge_without_and_with_the_hole_e": [-1.32, -0.78], "species'_gain_of_bader_electrons_with_the_hole": 0.19, "correction_for_the_hole's_images_already_included_eV": 2.23}}, {"line": "O 1s", "atom": "O7", "which_is": "surface O bonded to Si, and to Hf of the species", "atoms_like_it_with_itself": 2, "bond_lengths_ang": {"Si": [1.61], "species Hf": [1.97]}, "height_over_the_clean_face's_outermost_heavy_atom_ang": 0.1, "binding_energy_eV": {"r²SCAN": 536.98, "HSE06": 536.99, "PBEsol": 537.01}, "shifts": [{"from": "the substrate's own line", "eV": {"r²SCAN": -1.0, "HSE06": -0.96, "PBEsol": -0.93}, "initial-state_part_in_r²SCAN_eV": -0.47, "final-state_part_in_r²SCAN_eV": -0.53}], "in_r²SCAN": {"bader_charge_without_and_with_the_hole_e": [-1.45, -0.82], "range_of_the_like_atoms'_initial-state_shifts_from_this_one_eV": [0.0, 0.34], "correction_for_the_hole's_images_already_included_eV": 2.13}}], "agreement_of_the_functionals": {"shifts_whose_sign_they_agree_on": 9, "shifts_whose_sign_they_disagree_on": 0, "other_shifts_within_0.1_eV_of_zero_in_one_or_more": 1, "their_mean_span": "0.09 eV, or 8% of the shifts' mean size"}, "clean_face's_top_atoms'_binding_energies_in_r²SCAN_eV": ["O bonded to H and Si, 0.3 Å deep: 538.52", "O bonded to 2 Si, 1.3 Å deep: 538.13", "O bonded to 2 Si, 1.9 Å deep: 538.04", "O bonded to 2 Si, 2.9 Å deep: 537.98"], "structure": {"about": "In Å, with z along the outward normal. The atoms with lines are numbered, and the rest of the species and the slab's nearest atoms follow.", "cell_ang": [[12.857, 0.0, 0.0], [-2.052, 12.692, 0.0], [0.0, 0.0, 24.0]], "atoms": ["Hf1 0.00 0.00 0.00", "Ti2 -0.25 -2.73 1.96", "Cl3 1.33 -4.27 2.07", "O4 0.54 -2.03 0.32", "O5 -0.55 -0.73 1.90", "O6 -0.34 1.85 0.61", "O7 1.73 0.23 -0.91", "H 1.16 -2.56 -0.24", "H 0.03 2.46 1.25", "H -0.98 -0.30 2.65", "Cl -0.58 -2.50 4.17", "Cl -2.06 -3.69 1.21", "Si 2.06 0.90 -2.33", "O 2.21 -3.39 -1.23", "H -1.40 2.85 -0.40", "O -1.44 -0.21 -1.28", "H 3.13 -3.29 -0.94", "O 0.72 1.74 -2.73", "O 2.29 -0.23 -3.48", "O 3.33 1.90 -2.26", "O -2.04 3.39 -0.90", "Si 1.98 -3.97 -2.74", "O 0.43 -4.35 -2.95", "Si -1.75 -0.80 -2.75", "O -0.91 -2.17 -2.92", "O -2.10 -4.51 -2.28"]}, "run_times": ["the ground state of a slab in VASP, in PBEsol and then r²SCAN and then HSE06, with its answer to a field (121 atoms): 782 s on 16 vCPUs (AMD EPYC).", "a core hole of a slab in VASP, in PBEsol and then r²SCAN and then HSE06, 7 runs (121 atoms): 550 to 1,408 s each on 16 vCPUs (AMD EPYC, Intel Xeon)."]}